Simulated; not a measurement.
{"formula": "MgAu2F8", "space_group": "I-4", "property": "refractive index and optical absorption", "method": {"name": "r²SCAN by independent particles, moved to HSE06's gap, without excitons, local fields, phonons or spin–orbit coupling", "program": "dft", "known_error": "In our tests on 54 crystals with direct gaps over 1.2 eV, it missed the refractive index measured below the gap by 3% on average, while Abbe numbers were about a quarter too high, and absorption near the edge was often only half the measured."}, "notes": ["If p, d or f levels of Au form a band edge, spin–orbit coupling mixes them, which can brighten a weak or forbidden transition, though not one that parity forbids, and can shrink the spread between polarisations.", "If this gap lies between the filled and the empty d levels of Au, excitations within that shell can absorb light far below it.", "The onsets share the error of HSE06's gap. In our one test on a compound with trivalent Cu, Ag or Au, the mixed-valent AgO, HSE06's gap was a few tenths of an eV narrower than the measured one, though it often overstates other metals' gaps between d levels.", "The remaining notes are on the crystal's structure and ground state.", "In our tests on compounds of Rh, Ir, Pd, Pt or Au with oxygen or a halogen, the gap in r²SCAN was typically 30 to 50% narrower than HSE06's, which may itself be too wide.", "With spin–orbit coupling a gap in r²SCAN is usually too narrow, so it needn't be nearer the real one than the gap without."], "caution": "Some of these results are doubtful; see the notes after them.", "structure": {"cell": {"a": 9.199, "c": 7.117}, "sites": [["Mg", "2a", 0, 0, 0], ["Mg", "2c", 0, 0.5, 0.25], ["Au", "8g", 0.1965, 0.2449, 0.6147], ["F", "8g", 0.0169, 0.1551, 0.6851], ["F", "8g", 0.0697, 0.7017, 0.3048], ["F", "8g", 0.08, 0.6009, 0.9567], ["F", "8g", 0.1177, 0.1728, 0.0367]], "relaxed_in": "r²SCAN", "starting_structure": "a guess, made by putting other elements into another crystal's structure, and relaxing or resizing it with learned potentials"}, "values": {"refractive_index_at_long_wavelengths": 1.68, "electronic_permittivity": 2.82, "refractive_index_at_589_nm": 1.71, "refractive_index_at_589_nm_by_polarisation": {"across c": 1.77, "along c": 1.56}, "birefringence_at_long_wavelengths": 0.193, "birefringence_at_589_nm": 0.211, "abbe_number": 36, "onset_of_direct_absorption_at_1_per_μm_eV": 4.46, "onset_above_band_gap_eV": 0.09, "onset_of_direct_absorption_at_10_per_μm_eV": 4.8, "direct_absorption_at_589_nm_per_μm": 0, "efficiency_of_an_ideal_solar_cell_0.5_μm_thick_by_direct_absorption_percent": 0.0}, "ground_state": {"method": "r²SCAN", "program": "dft", "energy_above_hull_meV_per_atom": 66, "magnetic_order": "none"}, "notes_on_the_results": {"notes": ["Every transition is moved up by 1.66 eV, which makes the least direct gap 4.41 eV, as in HSE06. The band gap in HSE06 is 4.37 eV, and without phonons nothing is absorbed between the two.", "The transition across r²SCAN's least direct gap, at Γ, is weak: its Kane energy 2|p|²/m is 0.03 eV, as a mean over polarisations (0.04 across c and 0.00 along c). That is summed over the 2 transitions within about 0.03 eV of the lowest. No transition at that point up to 3.0 eV higher has a mean Kane energy of 1 eV.", "Some polarisation reaches 1 per μm at 4.44 eV, and at 4.63 eV all of them do, a spread of 0.19 eV. By axis, it is first reached at 4.44 eV across c and 4.63 eV along c.", "Up to 11 eV, the mean ε₂, smoothed by 0.1 eV, has peaks of 0.76 at 4.9 eV, 2.7 at 6.9 eV, 5.3 at 8.0 eV and 2.2 at 10.5 eV.", "Spin–orbit coupling, which is left out, narrows the least direct gap by 0.09 eV, and may move the onsets by as much.", "In hindsight, the test on AgO probably shows no error of HSE06's.", "The remaining notes are on the crystal's structure and ground state.", "The crystal lies 66 meV per atom above another structure of this formula, a measured one (COD 1510402) in space group P2_1/c."]}, "run_times": {"this_property": ["HSE06 single point with band energies (22 atoms, 45 k-points, bands at 4 k-points): 77 s on 16 vCPUs (Intel Xeon).", "r²SCAN single point with independent-particle optics (22 atoms, 4×4×4 k-mesh, 170 bands, k·p interpolation between the k-points): 95 s on 4 vCPUs (Intel Xeon).", "r²SCAN single point with independent-particle optics (22 atoms, 4×4×4 k-mesh, 1 k-point for the optics, 35 empty bands): 43 s on 4 vCPUs (Intel Xeon).", "Together these used 30 vCPU-minutes."]}}